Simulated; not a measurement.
{"step": "MoCl5* + AlH2* → MoCl4* + AlH2Cl*", "face": "Mo(110)", "about": "Part of a network of reactions for the thermal atomic layer deposition of Mo on itself. The slab was cut from the crystal at rev-vdW-DF2's lattice (a = 3.149 Å), and is 6.7 Å thick, with its lowest 50% of atoms held. In rev-vdW-DF2's tests of this slab with Cl, CO and an adatom, a finer k-mesh than the energies' moved an energy of adsorption by up to 0.03 eV (1.5%), a wider cell (where the site was the same) by 0.02 eV (0.8%), and more held layers by 0.02 eV (0.9%), where the percentages are of those energies' mean size. ", "method": "Plane-wave PAW DFT in our DFT code. rev-vdW-DF2 made the structures and vibrations, from starts that learned potentials proposed, and r²SCAN+rVV10, optB88-vdW and RPBE are single points on those structures. optB88-vdW is close kin to rev-vdW-DF2, so their agreement shows little, and RPBE has no dispersion, so it binds large fragments too weakly. A star marks what is adsorbed. Each fragment is alone in its cell on a clean face, where a film that grows is crowded and rough. Energies are electronic, with no zero-point energy unless they say so. The slab is Mo64, with its lowest 32 atoms held, in a cell of 1.12 nm² by 25 Å, with a dipole correction. Its k-mesh is 2×2 shifted for structures and 3×3 for energies, which are extrapolated from a Gaussian smearing of 0.2 eV. Each energy had a search for lower electronic states. rev-vdW-DF2's also tested for a magnet, and the other methods have spin only where it found one. Wavenumbers are with the slab held still, so by the reduced mass the stretch of a bond to one of its atoms is too low, by up to about half where that atom is much the lighter. Reactants and products are each at their lowest found, and apart, from runs that aren't among those timed here. For a metal complex that any cycle doses, a whole silane, H2, O2, O3 and N2O, that is only among the forms in which it lands from the gas. Atoms count as bonded within 1.22 times the sum of their covalent radii plus 0.1 Å, and hollows of different stacking aren't told apart.", "search": "The learned potential PET-MAD began 36 scans and 80 guesses with the bonds half made, and refined the lowest. Another learned potential climbed from 32 copies of the lowest tops. DFT tried 1 of the lowest paths, and a lower one may exist. Moves between sites and conformers are taken to be faster than the step. One calculator jumped between all these structures, which is the likely cause of any warning on its trajectory's energy.", "known_errors": ["Against 15 barriers of small molecules on Ru, Rh, Ir and NiAl, derived from measurements (three are those of functionals that match molecular beams, one of them RPBE), the mean absolute error was 0.41 eV (46% of the mean size) in rev-vdW-DF2, 0.50 (55%) in r²SCAN+rVV10, 0.35 (39%) in optB88-vdW and 0.16 (18%) in RPBE. On average rev-vdW-DF2 put the 7 from the gas 0.56 eV (77%) too low, the 5 splittings on the surface 0.29 eV (31%) too low and the 3 recombinations 0.28 eV (22%) too high. In rev-vdW-DF2, 29 differences between them of over 0.2 eV (0.87 on average) were 58% off, and 86% had the right sign. So rev-vdW-DF2 missed our pass mark (0.2 eV and 25%, with differences under 50% off and 85% right in sign). RPBE met it. Trends between faces are barely tested. No measured case had a halogen, a precursor or a large ligand, or was on Mo or a silicide.", "In all 26 whole reactions that were checked against tabulated enthalpies (of metal halides, carbonyls and RuO₄), all four methods put the way from the gaseous precursor to the film too far uphill, by a mean 1.6 to 1.9 eV a molecule (47% to 57% of the mean size). Their spread doesn't show this error, and how it's shared among the steps is unknown.", "A random 162 steps were searched again on PET-MAD alone, about three times as hard and from another seed. In rev-vdW-DF2 its top was over 0.1 eV lower (about 14% of a typical barrier) in 24, and that much higher in 11. Only 10 of the lower ones were converged saddles that lead to the products, and those were at most 0.5 eV lower.", "As a test of the program alone, VASP made r²SCAN+rVV10 single points on the same structures for 1099 steps of smaller fragments without spin. Its barriers differed from our DFT code's by a mean 0.004 eV (0.6% of their mean size), and by at most 0.03."], "outcome": "On the lowest proposed path DFT couldn't converge this step's saddle, so the barrier is only an estimate, which may be too high or too low. The top is no stationary point: DFT relaxed it with its reacting coordinates held where PET-MAD's path was highest, and with springs on any other bond within the adsorbate that was about to part. ", "reaction_energy_eV": {"rev-vdW-DF2": -1.14, "r²SCAN+rVV10": -1.12, "optB88-vdW": -1.22, "RPBE": -1.42, "range": "0.30 eV, 24% of their mean size (0.10 eV without RPBE)", "signs": "agree"}, "in_rev-vdW-DF2": {"apart": {"MoCl5*": "Mo to 4 Mo; Cl to 3 Mo (×4)", "AlH2*": "Al to 4 Mo; H to 1 Mo", "AlH2Cl*": "Al to 3 Mo; H to 1 Mo (×2)", "MoCl4*": "Mo to 4 Mo; Cl to 1 Mo (×2); Cl to 3 Mo (×2)"}, "at_the_top": {"bonds_to_the_slab_Å": {"Mo1–Mo(s)": [2.47, 2.65, 2.77, 3.09], "Cl2–Mo(s)": [2.52, 2.56, 2.64], "Cl3–Mo(s)": [2.52, 2.55], "Cl4–Mo(s)": [2.52, 2.53, 2.61], "Cl5–Mo(s)": [2.52, 2.83], "Al7–Mo(s)": [2.56, 2.82, 2.85, 3.27], "H9–Mo(s)": [1.95, 1.97]}, "own_bonds_Å": {"Mo1–Cl3": 2.86, "Mo1–Cl4": 2.87, "Mo1–Cl5": 2.44, "Mo1–Cl6": 2.33, "Cl2–Al7": 2.71, "Al7–H8": 1.59, "Al7–H9": 1.89}, "bader_charge_e": -1.84, "bader_charges_e": {"Mo1": 0.77, "Cl2": -0.63, "Cl3": -0.57, "Cl4": -0.58, "Cl5": -0.57, "Cl6": -0.54, "Al7": 1.56, "H8": -0.67, "H9": -0.61}, "work_function_eV": {"clean": 4.84, "with_it": 5.13}, "d_band_centre_of_the_bonded_atoms_when_clean_eV": -0.21, "largest_move_of_a_slab_atom_Å": 0.16, "wavenumbers_cm-1": "59i 23 43 50 75 82 112 121 134 139 149 155 164 178 197 230 233 241 257 284 350 416 454 768 939 1165 1872", "structure_Å": "Mo1 0.00 0.00 2.02; Cl2 -2.98 2.37 2.02; Cl3 0.67 2.77 2.23; Cl4 -2.03 -2.03 1.98; Cl5 2.42 0.01 2.25; Cl6 -1.17 0.30 4.01; Al7 -5.65 2.78 2.09; H8 -5.70 2.60 3.66; H9 -5.68 1.00 1.43; Mo(s) 2.08 -1.22 0.08; Mo(s) 1.20 1.43 0.13; Mo(s) -0.65 -1.28 0.01; Mo(s) -1.50 1.31 0.10; Mo(s) -4.27 1.31 0.08; Mo(s) -2.53 3.91 0.08; Mo(s) 0.20 3.97 0.07; Mo(s) -2.44 -3.74 0.06; Mo(s) -3.44 -1.19 0.05; Mo(s) -7.88 3.97 0.02; Mo(s) -7.00 1.38 0.04; Mo(s) -5.23 4.06 -0.09"}}, "run_times": ["a search for a fragment's poses with the learned potential PET-MAD (70 atoms): 334 s on 16 vCPUs (AMD EPYC).", "a search for a step's saddles with the learned potential PET-MAD (73 atoms): 2,556 s on 16 vCPUs (Intel Xeon).", "rev-vdW-DF2 search for a saddle and its ends in our DFT code, with the learned potential PET-MAD choosing the steps (73 atoms): 3,103 s on 16 vCPUs (Intel Xeon).", "rev-vdW-DF2 relaxation of a slab in our DFT code (64 atoms): 29 s on 16 vCPUs (AMD EPYC).", "rev-vdW-DF2 single point on a slab in our DFT code, with a search for lower electronic states, 3 runs (64 to 73 atoms): 20 to 364 s each on 16 vCPUs (AMD EPYC).", "r²SCAN+rVV10 single point on a slab in our DFT code, with a search for lower electronic states, 2 runs (64 to 73 atoms): 166 to 257 s each on 16 vCPUs (AMD EPYC, Intel Xeon).", "optB88-vdW single point on a slab in our DFT code, with a search for lower electronic states, 2 runs (64 to 73 atoms): 41 to 75 s each on 16 vCPUs (AMD EPYC, Intel Xeon).", "RPBE single point on a slab in our DFT code, with a search for lower electronic states, 2 runs (64 to 73 atoms): 45 to 91 s each on 16 vCPUs (AMD EPYC, Intel Xeon).", "searches for saddles and their ends with a learned potential, and not DFT (73 atoms): 13 s on one shared H100.", "rev-vdW-DF2 force constants of an adsorbate by finite differences in our DFT code, 2 runs (73 atoms): 320 to 1,438 s each on 16 vCPUs (AMD EPYC, Intel Xeon)."]}